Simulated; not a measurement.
{"material": "amorphous Zn₃₁Mg₃₀In₂₉Ga₁₀ oxide", "nominal_atomic_percent": {"Ga": 4.56, "In": 13.21, "Mg": 13.67, "O": 54.44, "Zn": 14.12}, "how_its_cells_were_made": "The learned potential PET-MAD-S 1.6 cooled 6 melts of about 101 atoms (starting temperature 3000 to 3400 K) at 67 to 200 K/ps, with its pressure corrected to DFT's, to 45% of their starting temperature, and then to 300 K in a few ps. VASP, in r²SCAN+rVV10 without spin, then relaxed each glass's atoms and volume at 0 K. Springs kept the hot anions from pairing. So fast a quench leaves more disorder than a real glass has, and the composition may really crystallise or unmix.", "cell": "Number 5 of 6. One cell's values scatter about the glass's.", "atoms_in_the_cell": {"Ga": 4, "In": 14, "Mg": 14, "O": 55, "Zn": 14}, "structure": {"method": "A learned potential's quench, last relaxed in r²SCAN+rVV10 by our DFT code.", "cubic_cell_side_angstrom": 10.781, "positions_angstrom": {"Ga": [[3.58, 10.32, 8.25], [3.53, 3.79, 4.01], [1.22, 9.22, 2.03], [4.47, 2.7, 9.5]], "In": [[7.03, 4.48, 9.81], [2.14, 3.24, 1.26], [1.78, 7.67, 8.37], [9.45, 10.33, 9.22], [7.65, 7.94, 5.11], [5.17, 1.24, 3.67], [7.12, 1.46, 0.95], [4.21, 5.31, 8.23], [6.15, 2.6, 6.39], [3.72, 0.35, 0.64], [6.95, 7.8, 8.17], [9.77, 4.05, 1.06], [1.62, 6.12, 5.4], [6.91, 4.52, 3.42]], "Mg": [[2.23, 0.73, 3.72], [0.06, 4.81, 8.61], [9.26, 2.48, 8.92], [1.36, 2.05, 9.2], [6.59, 0.76, 8.8], [10.65, 0.82, 1.18], [5.53, 10.12, 5.87], [4.08, 8.01, 10.53], [1.63, 6.0, 0.07], [2.96, 6.77, 2.43], [8.4, 0.07, 6.04], [2.93, 9.05, 4.96], [7.09, 9.05, 10.74], [4.64, 6.56, 4.87]], "O": [[10.55, 1.14, 10.03], [6.26, 2.78, 8.43], [1.9, 0.17, 1.69], [4.38, 2.71, 5.28], [8.83, 0.9, 2.11], [10.3, 9.45, 1.26], [10.71, 7.11, 4.54], [1.8, 4.47, 4.12], [8.82, 4.52, 8.6], [9.04, 4.13, 3.04], [3.91, 10.68, 4.67], [2.93, 7.3, 4.24], [4.9, 4.39, 10.18], [10.37, 10.58, 6.08], [5.56, 8.33, 4.65], [6.29, 5.8, 8.2], [0.18, 9.08, 8.37], [7.72, 6.45, 3.7], [2.89, 5.14, 1.37], [7.33, 8.61, 1.79], [4.6, 7.44, 1.55], [8.44, 0.93, 7.89], [3.22, 9.7, 9.94], [0.7, 4.16, 10.53], [6.62, 2.49, 2.78], [9.51, 2.47, 5.09], [0.35, 2.6, 2.09], [3.61, 5.93, 6.39], [1.74, 7.69, 1.23], [7.67, 0.02, 10.32], [8.46, 6.93, 6.82], [3.39, 2.33, 2.8], [2.87, 2.09, 10.49], [5.69, 8.47, 9.6], [6.69, 0.92, 5.23], [3.11, 6.61, 9.52], [5.1, 0.24, 7.6], [8.69, 9.55, 4.35], [0.74, 6.19, 7.25], [6.94, 4.29, 5.55], [2.76, 9.04, 7.02], [5.29, 10.65, 2.01], [1.36, 9.64, 3.85], [5.38, 1.36, 10.44], [8.29, 2.99, 10.74], [7.15, 9.3, 6.73], [8.6, 8.29, 9.59], [1.55, 1.87, 5.16], [4.8, 5.07, 3.51], [3.45, 3.33, 8.07], [9.66, 6.21, 1.41], [6.81, 5.21, 1.13], [0.19, 2.94, 7.91], [0.22, 6.7, 9.64], [2.27, 0.83, 7.9]], "Zn": [[10.54, 9.07, 4.79], [2.86, 2.23, 6.55], [7.94, 5.06, 6.96], [9.69, 5.98, 3.46], [10.12, 7.73, 0.25], [1.08, 10.31, 7.13], [0.31, 3.1, 4.07], [5.54, 8.74, 2.68], [10.72, 1.81, 6.39], [8.51, 2.07, 3.61], [4.86, 5.41, 1.16], [9.87, 7.39, 8.06], [7.75, 6.77, 1.69], [8.71, 9.77, 2.45]]}}, "density": {"method": "The volume that VASP's r²SCAN+rVV10 gave after the learned potential's quench.", "known_error": "It was 4% from the measured density (root mean square) in 45 oxide glasses and dense films.", "g_per_cm3": 5.33}, "thermal_conductivity": {"method": "Calculated by the harmonic theory of Allen and Feldman, in r²SCAN+rVV10 without spin, by our plane-wave PAW DFT code. That relaxed the cell's atoms again at its volume, to 0.003 eV/Å, and found its force constants by perturbation theory, at 500 eV and Γ. They were interpolated to 4×4×4 wavevectors, with the long-ranged forces of the Born charges. A mode's diffusivity sums its couplings to the others by the heat flux, and we gave that sum's delta function a Gaussian's standard deviation of 1.1 meV, which is four spacings of the lower half of the modes. The modes have Bose–Einstein statistics, and the structure is frozen at every temperature. Anharmonicity, the long free paths of sound waves, any electrons' heat and a film's interfaces are left out.", "known_error": "It usually reads low, and it failed its check on films. For about 55 bulk oxide glasses at room temperature, it gave a median 0.8 of the measured value, and 0.65 to 1.1 for eight in ten. About a quarter of those were measured as diffusivities, which we multiplied by our own heat capacities. For 19 oxide and nitride films the median was 0.8 too, but that range was 0.5 to 1.6, and it predicted the changes between one laboratory's films no better than assuming none. In–Zn and In–Ga–Zn oxides read 0.45 to 0.75, and no oxide of Hf or Zr could be checked. Other temperatures are nearly unchecked, and the cold values can be much lower still, as Si₃N₄'s was at 100 K.", "cautions": ["Some of these results are doubtful; see the notes after them."], "at_300_k_w_per_m_k": 0.843, "along_x_y_and_z_at_300_k_w_per_m_k": [0.86, 0.848, 0.821], "by_temperature_w_per_m_k": {"100 K": 0.447, "150 K": 0.605, "200 K": 0.716, "250 K": 0.791, "300 K": 0.843, "400 K": 0.905, "500 K": 0.938, "600 K": 0.957}, "notes_on_the_results": {"cautions": ["In this cell, the Bragg reflections are near or over our limit for a glass, so there may be some crystalline order."]}}, "dielectric_response": {"method": "Perturbation theory in r²SCAN+rVV10 by our DFT code, on a shifted 2×2×2 mesh, with the ions' part from the harmonic modes at Γ. One soft mode can dominate that part in a cell.", "known_error": "These weren't themselves checked against measurements. In 356 oxide cells both constants were a median 2% above those of a method in VASP, whose static constant erred by about 25% against measured oxides. That one was 1.6 to 1.8 times too high for five of nine films with much La or Zr, and only 0.4 to 0.6 of the four highest measured constants, those of Nb₂O₅, SrTa₂O₆, LaLuO₃ and a bismuth borate.", "electronic_dielectric_constant": 3.92, "static_dielectric_constant": 13.1, "mean_born_charges_e": {"Ga": 2.78, "In": 3.12, "Mg": 2.02, "O": -2.03, "Zn": 2.05}}, "notes_on_the_results": {"remarks": ["1 of the 6 melts showed Bragg peaks at first, and ended amorphous only when cooled again, faster."]}, "run_times": ["r²SCAN+rVV10 relaxation, perturbation theory with a field and Allen–Feldman sums in our DFT code (101 atoms): 544 s on 16 vCPUs (AMD EPYC)."]}